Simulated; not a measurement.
{"formula": "CaZr(BO3)2", "space_group": "R-3", "property": "lattice thermal conductivity", "of": {"temperature_K": 600}, "method": {"name": "the phonons' Boltzmann equation with three-phonon, four-phonon and isotope scattering, and wave-like tunnelling between branches, on forces from r²SCAN", "program": "The DFT code, phono3py 4.13 and FourPhonon 1.3, with our own scripts for the force constants", "known_error": "In our test of r²SCAN near 300 K on 44 crystals that are bonded in three dimensions, it lay typically 13% above single crystals' measured values and 50% above polycrystals', and one in ten was off by a factor of 2."}, "notes": ["The crystal is taken as perfectly ordered, and any mixing of its elements on one kind of site, as in a solid solution, would usually lower the conductivity, and greatly if their masses differ widely.", "The conductivity is a mean over directions, for the perfect lattice as it is at 0 K, whether or not that survives to this temperature.", "The force constants were fitted to the forces in 142 randomly displaced supercells, with Born charges found by perturbation theory with r²SCAN.", "The strongest bonds set the cubic forces' share, which says little of a loosely held atom.", "The carriers' medians are weighted by the heat that each mode carries, and that of the free path needn't be the product of the other two. These medians follow whichever modes still carry the heat, so more scattering can raise them.", "Branches are counted from the lowest at each wavevector.", "The phonons' mesh has 1,089 wavevectors, and a listed mode's share of the heat is that of all its equivalent wavevectors together. The modes nearest Γ also stand for the longer waves that the mesh misses, so their shares, and those of the lowest frequencies, depend on the mesh.", "Tunnelling between branches is in the conductivity, and is left out of the shares of the heat and of the medians.", "Wavevectors q are in the reciprocal axes of the conventional cell.", "The remaining notes are on the crystal's structure and ground state.", "The gap in r²SCAN is typically 20 to 30% too narrow, by our tests."], "structure": {"cell": {"a": 4.938, "c": 16.123}, "sites": [["Ca", "3a", 0, 0, 0], ["Zr", "3b", 0, 0, 0.5], ["B", "6c", 0, 0, 0.2436], ["O", "18f", 0.0331, 0.2937, 0.2441]], "relaxed_in": "r²SCAN", "starting_structure": "a calculated one, made by putting other elements into a structure from the Materials Project or the Crystallography Open Database and relaxing it with the learned potential PET-OMat"}, "values": {"conductivity_W_per_m_K": 3.6, "conductivity_by_axis_W_per_m_K": {"a": 4.1, "b": 4.1, "c": 2.6}, "isotopically_pure_conductivity_W_per_m_K": 3.7, "conductivity_in_100_nm_grains_W_per_m_K": 3.0, "conductivity_by_axis_within_one_100_nm_grain_W_per_m_K": {"a": 3.5, "b": 3.5, "c": 2.1}, "frequency_below_which_heat_is_carried_in_100_nm_grains_cm-1": {"50%": 97, "90%": 246}, "percent_of_heat_by_the_lowest_three_branches_in_100_nm_grains": 73, "lattice_thermal_diffusivity_mm2_per_s": 1.2, "isochoric_heat_capacity_MJ_per_m3_K": 3.11, "heat_carriers": {"median_free_path_nm": 9.7, "median_speed_km_per_s": 3.4, "median_lifetime_ps": 2.4, "percent_of_heat_capacity_that_carries_half_the_heat": 1.2}, "frequency_below_which_heat_is_carried_cm-1": {"50%": 84, "90%": 228}, "percent_of_heat_by_frequency_cm-1": {"0 to 50": 22, "50 to 100": 37, "100 to 150": 17, "150 to 200": 8, "200 to 250": 7, "250 to 300": 1, "300 to 350": 0, "350 to 400": 1, "over 400": 5}, "percent_of_heat_by_branch": {"1": 25, "2": 30, "3": 23, "4": 3, "5": 1, "6": 2, "7 to 30": 16}, "modes_that_carry_the_most_heat": [{"branch": 3, "at": "q = (1/11, 0, 0)", "equivalent_wavevectors": 6, "frequency_cm-1": 59, "speed_km_per_s": 8.2, "lifetime_ps": 6.7, "percent_of_heat": 5.1}, {"branch": 2, "at": "q = (1/11, 0, 0)", "equivalent_wavevectors": 6, "frequency_cm-1": 34, "speed_km_per_s": 4.9, "lifetime_ps": 16, "percent_of_heat": 4.5}, {"branch": 2, "at": "q = (1/11, 0, 1/3)", "equivalent_wavevectors": 6, "frequency_cm-1": 36, "speed_km_per_s": 3.6, "lifetime_ps": 24, "percent_of_heat": 3.0}, {"branch": 1, "at": "q = (0, 1/11, 1/3)", "equivalent_wavevectors": 6, "frequency_cm-1": 39, "speed_km_per_s": 3.9, "lifetime_ps": 18, "percent_of_heat": 2.8}, {"branch": 3, "at": "q = (0, 0, 1/3)", "equivalent_wavevectors": 2, "frequency_cm-1": 43, "speed_km_per_s": 6.1, "lifetime_ps": 18, "percent_of_heat": 2.8}, {"branch": 1, "at": "q = (1/11, 0, 1/3)", "equivalent_wavevectors": 6, "frequency_cm-1": 34, "speed_km_per_s": 3.7, "lifetime_ps": 15, "percent_of_heat": 2.1}, {"branch": 1, "at": "q = (1/11, 0, 0)", "equivalent_wavevectors": 6, "frequency_cm-1": 25, "speed_km_per_s": 3.6, "lifetime_ps": 13, "percent_of_heat": 1.9}, {"branch": 3, "at": "q = (0, 1/11, 1/3)", "equivalent_wavevectors": 6, "frequency_cm-1": 66, "speed_km_per_s": 6.6, "lifetime_ps": 4.0, "percent_of_heat": 1.8}], "heat_capacity_weighted_anharmonic_linewidth_percent_of_frequency": 3.6, "cubic_forces_at_classical_thermal_displacements_percent_of_harmonic": 20, "four_phonon_percent_of_heat_carrying_phonons_scattering": 12, "tunnelling_percent_of_conductivity": 14}, "ground_state": {"method": "r²SCAN", "program": "dft", "energy_above_hull_meV_per_atom": 9, "magnetic_order": "none"}, "notes_on_the_results": {"notes": ["The conductivity would be 13% higher without four-phonon scattering, and unchanged in the relaxation-time approximation.", "Our own correction for the longest sound waves, which phono3py's mesh samples poorly, gives 10% of the conductivity.", "The grains' walls are taken to scatter every phonon. The conductivity in grains includes 0.49 W/(m K) of tunnelling, which was calculated again with the walls' scattering added to the modes' widths. The values by axis within one grain include tunnelling.", "Tunnelling isn't calculated again for the mean values without four-phonon scattering and with one isotope of each element, but is held at 0.49 W/(m K).", "By the fitted force constants, the lowest optical mode at Γ is 157 cm⁻¹, with 49% of its kinetic energy on O, 34% on Ca and 15% on Zr; and the lowest mode of the waves that double the cell, at q = (0, 1/2, 1), is 70 cm⁻¹, moving the atoms mostly perpendicular to c, with 37% of its kinetic energy on Zr, 30% on O and 29% on Ca. A mode can be low because its atoms are heavy, so these shares needn't show which atom is held most loosely.", "A separate calculation of its harmonic spectrum, by frozen waves, found no imaginary mode at its own wavevectors."]}, "run_times": {"this_property": ["Drawing of randomly displaced supercells: 2 s on 4 vCPUs (AMD EPYC).", "r²SCAN single point, 142 runs: from 5 s (30 atoms, 6 k-points) to 20 s (50 atoms, 2×2×2 k-mesh) on 4 vCPUs (AMD EPYC), summing to 30 min.", "r²SCAN single point, 4 runs (50 atoms, 12 k-points): 8 to 11 s each on 16 vCPUs (AMD EPYC), summing to 38 s.", "r²SCAN DFPT permittivity and Born charges with their ground state (10 atoms, 98 k-points, further k-points of its own for the field's response): 6 s on 16 vCPUs (AMD EPYC).", "phono3py and FourPhonon, phonon Boltzmann transport with three-phonon scattering and randomly sampled four-phonon processes, after a fit of force constants to given forces (10 atoms, 1,089 three-phonon q-points): 3.2 min on 16 vCPUs (Intel Xeon).", "Together these used 3.0 vCPU-hours."]}}